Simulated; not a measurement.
{"formula": "CoNb2O6", "space_group": "Pbcn", "property": "orbital make-up of the electronic states", "method": {"name": "r²SCAN+U (U = 2.3 eV on Co), with Löwdin's projections of the states", "program": "our DFT code", "known_error": "In our tests on eleven compounds of Cr to Ni, VASP's U, which acts on other orbitals than our DFT code's, gave the d states 1 to 9 points more of the valence edge, in one made the lowest empty state another band's, and moved the d states' centre up by up to 0.4 eV and the anion's p down by up to 0.6 in the five where those were compared, while another choice of orbitals often changes a share by 10 to 60% of itself."}, "notes": ["Our DFT code projects the states on free atoms' orbitals, made orthogonal by Löwdin's method, and our own script averages over energy, so counts and shares are approximate.", "A shell's centre is the mean energy of the middle 80% of its filled states, over all its element's atoms, and its marks are the means around their 10% and 90% points. Its count includes its share of the bonds, so a formally empty shell has one too.", "What a shell has below the lowest energy that is counted, as in the 2s bands of N, O and F, is left out, so its count can be short.", "Energies are from the valence-band top, and states are counted down to −12 eV. A shell may have gaps between its marks, so its centre is a mean and needn't be a level. Weight in a distant band can pull a mark far out, and the centre too.", "The U lowers the filled states of the shell that it acts on and raises the empty ones, so these figures depend on its size.", "The shares of the highest filled and the lowest empty state are means over any states that are degenerate with them. Those within 0.3 eV can differ, since a flatter band nearby can outweigh that state.", "The rest of the states lies in shells that aren't named, such as most elements' outer s, or in no orbital, as between the atoms. Most metals' empty p shells aren't projected on, so their neighbours' counts and shares take in part of that weight.", "The remaining notes are on the crystal's structure and ground state.", "In our tests on oxides, the gap in r²SCAN with a U missed measured ones by 0.5 eV on average, and was about as often too wide as too narrow.", "r²SCAN+U can choose the wrong magnetic order, or give one to a crystal that really has none."], "caution": "The crystal's structure or ground state is in some doubt; see the notes after the results.", "structure": {"cell": {"a": 14.157, "b": 5.744, "c": 5.046}, "sites": [["Co", "4c", 0, 0.1588, 0.25], ["Nb", "8d", 0.1598, 0.3188, 0.7482], ["O", "8d", 0.0789, 0.1188, 0.907], ["O", "8d", 0.0958, 0.3947, 0.425], ["O", "8d", 0.2445, 0.3753, 0.0773]], "relaxed_in": "r²SCAN+U (U = 2.3 eV on Co)", "starting_structure": "a measured one from the Crystallography Open Database"}, "values": {"filled_shells": {"Co 3d": {"electrons_per_atom": 7.1, "centre_eV": -2.42, "lower_mark_eV": -5.2, "upper_mark_eV": -0.3}, "Nb 4d": {"electrons_per_atom": 2.5, "centre_eV": -4.35, "lower_mark_eV": -5.8, "upper_mark_eV": -1.9}, "O 2p": {"electrons_per_atom": 4.9, "centre_eV": -3.19, "lower_mark_eV": -5.5, "upper_mark_eV": -1.3}}, "shares_within_0.3_eV_of_the_valence_band_top_percent": {"Co 3d": 76, "O 2p": 20, "Nb 4d": 3, "the rest": 1}, "shares_within_0.3_eV_of_the_conduction_band_bottom_percent": {"Nb 4d": 66, "Co 3d": 17, "O 2p": 12, "the rest": 4}, "shares_of_the_highest_filled_state_percent": {"Co 3d": 73, "O 2p": 25, "Nb 4d": 1, "the rest": 1}, "shares_of_the_lowest_empty_state_percent": {"Nb 4d": 71, "Co 3d": 15, "O 2p": 10, "the rest": 4}, "other_spins_edge_below_the_valence_band_top_eV": 0.27, "other_spins_edge_above_the_conduction_band_bottom_eV": 0.23, "top_and_bottom_have_opposite_spins": false}, "ground_state": {"method": "r²SCAN+U", "program": "our DFT code", "energy_above_hull_meV_per_atom": 0, "magnetic_order": "ferromagnetic", "kind_of_order_is_decided_in_this_method": false}, "notes_on_the_results": {"notes": ["The remaining notes are on the crystal's structure and ground state.", "The magnetic order is undecided, since the lowest states are too close to rank with confidence.", "The gap depends on the order: in r²SCAN+U and on the same k-points, another state, with opposed spins and no net moment, has a gap that is 0.14 eV wider.", "The electrons with a U may settle in several states, and this is the lowest that a search found in this cell."]}, "run_times": {"this_property": ["Our DFT code, r²SCAN+U single point with density of states (36 atoms, 75 k-points, 440-point k-mesh for the density of states, spin-polarised): 2.4 min on 16 vCPUs (AMD EPYC)."]}}